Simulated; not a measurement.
{"formula": "Mg3NiRu2Sn3", "space_group": "P-62m", "property": "plasma frequency and Fermi velocity", "method": {"name": "r²SCAN", "program": "The DFT code and BoltzTraP2 26.3.1", "known_error": "In our tests on 28 metals, its plasma frequencies missed the measured ones by 13% in the median and were mostly too high, most of all in the magnets Fe and FeSn, at 1.7 and 2.6 times the measured."}, "notes": ["BoltzTraP2 interpolated the bands from 315 irreducible k-points. The sums over the Fermi surface are at 300 K, without spin–orbit coupling. The plasma frequency is Drude's, unscreened. All electrons are taken to have one mean free path λ, which isn't calculated. Correlations that make electrons heavier are left out."], "values": {"plasma_frequency_eV": 3.36, "rms_fermi_velocity_1e5_m_per_s": 4.17, "resistivity_times_mean_free_path_1e-16_ohm_m2": 19.2, "lowest_plasma_frequency_eV": 2.92, "highest_plasma_frequency_eV": 3.56, "resistivity_times_mean_free_path_along_best_axis_1e-16_ohm_m2": 18.4, "resistivity_times_mean_free_path_along_worst_axis_1e-16_ohm_m2": 21.2}, "structure": {"cell": {"a": 7.36, "c": 3.286}, "sites": [["Mg", "3f", 0.265, 0, 0], ["Ni", "1b", 0, 0, 0.5], ["Ru", "2c", "1/3", "2/3", 0], ["Sn", "3g", 0.6225, 0, 0.5]], "relaxed_in": "r²SCAN", "starting_structure": "a calculated one from the Alexandria database"}, "ground_state": {"method": "r²SCAN", "program": "dft", "energy_above_hull_meV_per_atom": 97, "magnetic_order": "none"}, "notes_on_the_results": {"notes": ["The plasma frequency is 3.56 eV in the ab plane and 2.92 along c, with a root mean square of 3.36. On their own k-mesh, these sums have 0.42 states per eV and atom at the Fermi level.", "The resistivity times λ is 18.4 × 10⁻¹⁶ Ω m² in the ab plane and 21.2 along c, with a harmonic mean of 19.2."]}, "run_times": {"this_property": ["r²SCAN single point with band energies, 2 runs (9 atoms, 324 k-points): 21 s (bands at 64 k-points) and 28 s (bands at 132 k-points) on 4 vCPUs (AMD EPYC).", "r²SCAN single point with band energies, 3 runs (9 atoms, 324 k-points): from 15 s to 20 s (both of those: bands at 320 k-points) on 16 vCPUs, summing to 52 s.", "BoltzTraP2, band interpolation and Boltzmann transport, 3 runs (9 atoms): from 5 s (4 bands, 64 irreducible k-points) to 6 s (4 bands, 315 irreducible k-points) on 4 vCPUs (AMD EPYC), summing to 16 s.", "Together these used 18 vCPU-minutes."]}}